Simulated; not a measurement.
{"formula": "LaIrPtP2", "space_group": "P4/nmm", "property": "electric field gradients and quadrupole couplings", "method": {"name": "r²SCAN", "program": "dft", "known_error": "These runs use's own PAW data, which differ from the ground state's."}, "notes": ["The gradients are for atoms at rest. Vzz is the tensor's principal value of largest size. A coupling is the size of eQVzz/h, for the isotope's tabulated quadrupole moment Q (Stone, IAEA, INDC(NDS)-0833, 2021). A site's number counts its element's sites in the structure's order.", "Spin–orbit coupling is left out, which can move the gradients at and beside Ir and Pt. In our tests it moved some heavy elements' by next to nothing, and Bi's in Bi₂Se₃ by over half."], "caution": "Some of these results are doubtful; see the notes after them.", "values": {"sites": {"La": {"Vzz_1e21_V_per_m2": -2.93, "asymmetry": 0.0, "isotope": "139La", "quadrupole_coupling_size_MHz": 14.6, "highest_NQR_line_MHz": 3.13}, "Ir": {"Vzz_1e21_V_per_m2": -5.74, "asymmetry": 0.0, "Vzz_axis": "along c (towards a neighbouring P)", "isotope": "191Ir", "quadrupole_coupling_size_MHz": 113, "highest_NQR_line_MHz": 56.7}, "Pt": {"Vzz_1e21_V_per_m2": null}, "P1": {"Vzz_1e21_V_per_m2": -2.19, "asymmetry": 0.0}, "P2": {"Vzz_1e21_V_per_m2": 0.62, "asymmetry": 0.0}}}, "structure": {"origin_choice": 2, "cell": {"a": 4.296, "c": 9.504}, "sites": [["La", "2c", 0.25, 0.25, 0.2563], ["Ir", "2c", 0.25, 0.25, 0.6074], ["Pt", "2a", 0.75, 0.25, 0], ["P", "2b", 0.75, 0.25, 0.5], ["P", "2c", 0.25, 0.25, 0.8588]], "relaxed_in": "r²SCAN", "starting_structure": "a calculated one from the Open Quantum Materials Database"}, "ground_state": {"method": "r²SCAN", "program": "dft", "energy_above_hull_meV_per_atom": 60, "magnetic_order": "none"}, "notes_on_the_results": {"notes": ["In 10²¹ V/m², Vzz comes out as −7.32 (asymmetry 0.00) at Pt. That isn't given as a value, since it's what is left of large parts that cancel, on which our codes have disagreed.", "By Löwdin's projections in the DFT code, Ir's d orbitals hold 8.01 electrons, and dxy + dx²−y² − (dxz + dyz)/2 − dz² is −0.13, with z along the axis of Vzz. These counts move charge from anions to cations, so they compare only between sites with like neighbours, and to about 0.03 electron. A positive imbalance makes Vzz more positive, but uneven p orbitals, which aren't counted, often outweigh it.", "The gradient at Ir is less sure than the known error says.", "At La, P1 and P2, a coarser mesh of k-points may change the gradient by up to a quarter, or by 0.04 × 10²¹ V/m² where it is small."]}, "run_times": {"this_property": ["r²SCAN single point with electric field gradients (10 atoms, 2,250 k-points): 1.9 min on 4 vCPUs (Intel Xeon).", "r²SCAN single point with electric field gradients on a coarser k-mesh as a check (10 atoms, 1,152 k-points): 54 s on 4 vCPUs (Intel Xeon).", "r²SCAN single point (10 atoms, 486 k-points): 20 s on 4 vCPUs (AMD EPYC).", "Together these used 12 vCPU-minutes."]}}